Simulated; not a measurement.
{"formula": "YAuAs2", "space_group": "Cmce", "property": "optical response and colour of a metal", "method": {"name": "r²SCAN", "program": "dft", "known_error": "In our tests on 21 metals, its reflectance near 633 nm missed the measured one by 4 percentage points in the median, but by 19 to 28 in copper, TiN and AuAl₂, and in an earlier test by 38 in VN."}, "notes": ["The spectrum is that of independent particles, without local fields or spin–orbit coupling. The free electrons' damping isn't calculated, but taken as 0.1 eV. The transitions between bands are smeared by 0.1 eV, and their lifetimes, which would smooth peaks and dips, are left out.", "A reflectance is a flat surface's at normal incidence, and the colour is that of its mirror reflection in daylight. They and ε are means over polarisations. The film is free-standing and has that mean ε, and the sunlight is AM1.5G. The sphere is far smaller than the wavelength, and a value for a range is a mean over photon energy.", "r²SCAN puts the filled d bands of Au too high, so any transitions from them begin too low, in a true metal by some tenths of an eV.", "The lowest plasmon is taken as the first energy at which ε₁ rises through zero with an ε₂ under 2, or under 5 if that zero is sharp. The strongest peak of energy loss can lie far higher. Over 8 eV ε₁ often grazes zero, so the plasmon can be many eV wide, and another zero could have counted. Its energy hasn't been tested against measurement."], "structure": {"cell": {"a": 5.647, "b": 5.657, "c": 20.595}, "sites": [["Y", "8f", 0, 0.2381, 0.1155], ["Au", "8e", 0.25, 0.4576, 0.25], ["As", "8d", 0.2754, 0, 0], ["As", "8f", 0, 0.24, 0.3454]], "relaxed_in": "r²SCAN", "starting_structure": "a guess, made by putting other elements into another crystal's structure, and relaxing or resizing it with learned potentials"}, "values": {"unscreened_plasma_energy_of_free_electrons_eV": 3.46, "least_unscreened_plasma_energy_over_polarisations_eV": 1.17, "polarisation_of_plasmon_and_onset": "along b", "lowest_plasmon_eV": 15.13, "interband_onset_eV": null, "reflectance_percent": {"450 nm": 48, "550 nm": 52, "633 nm": 53, "650 nm": 53}, "permittivity_at_633_nm": {"ε1": 9.4, "ε2": 23}, "interband_ε2": {"0.5 eV": 14, "0.75 eV": 14, "1 eV": 16, "1.25 eV": 20, "1.5 eV": 23, "2 eV": 23, "3 eV": 16, "5 eV": 8.6}, "colour_CIELAB": {"L*": 77, "a*": 0, "b*": 4, "C*": 4}, "sunlight_absorbed_by_an_opaque_piece_percent": 47, "daylight_through_a_10_nm_film_percent": 21, "width_of_hyperbolic_range_eV": 0.49, "absorption_of_a_small_sphere_in_water_um2_per_um3": {"400 to 700 nm": 13, "700 to 1350 nm": 4.0}, "mean_interband_ε2_from_800_to_2500_nm": 17}, "ground_state": {"method": "r²SCAN", "program": "dft", "energy_above_hull_meV_per_atom": 101, "magnetic_order": "none"}, "notes_on_the_results": {"notes": ["The free electrons' plasma energy is 3.46 eV (2.2 along a, 5.5 along b and 1.2 along c). The plasmon is given for light polarised along b, where the crystal conducts best. That polarisation's ε₁ first rises through zero at 2.09 eV, but with an ε₂ of 14 that is too damped to count as a plasmon. The lowest zero that is sharp, or has little loss, is the plasmon at 15.13 eV.", "Up to 8 eV, the mean ε₂ of the transitions between bands has a local peak of 23 at 1.6 eV. For light polarised along b, the ε₂ of the transitions between bands is already over 1 at 0.3 eV, the lowest energy that is looked at, so no onset is given. A clear window, in which it stays under 1 just above the plasmon, is looked for only where the plasmon lies under 5 eV.", "At 633 nm, by axis, ε is 15 + 28i along a, −1.8 + 15i along b and 15 + 25i along c. Depending on the polarisation, it reflects 54% along a, 51% along b and 53% along c, a contrast of 3 points.", "The absorption of a small sphere of it in water has no strong, clear peak between 0.5 and 5 eV, but rises to 58 μm² per μm³ by 5 eV. The sphere's plasmon needs ε₁ near −3.5 and a small ε₂.", "From 0.32 eV to 0.81 eV the crystal is hyperbolic: ε₁ is negative for one polarisation and positive for another, and in both larger in size than ε₂. The loss matters least at 0.52 eV, where ε is 8.4 + 15i along a, −91 + 42i along b and 22 + 6.9i along c. Its lower end is set by the positive ε₁, and just beyond it ε is 12 + 13i along c. Its upper end is set by the negative ε₁, and just beyond it ε is −26 + 26i along b."]}, "run_times": {"this_property": ["r²SCAN single point with independent-particle optics (16 atoms, 256 k-points, 128-point k-mesh for the optics, 236 bands, k·p interpolation between the k-points): 2.1 min on 16 vCPUs (Intel Xeon)."]}}